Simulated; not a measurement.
{"formula": "ZnF2", "space_group": "P4_2/mnm", "property": "the thermal expansion, the Grüneisen parameter, and the volume and bulk modulus when warm", "method": {"name": "quasi-harmonic phonons, starting from the crystal as relaxed in r²SCAN", "program": "The DFT code; the learned potential PET-OMAD; the learned potential PET-MAD; the learned potential PET-OMat", "settings": {"functional": "PBEsol", "axes": false}, "run_in": "PBEsol", "by_quantity": ["bulk modulus: PBEsol, Reuss's bound at 300 K, on the crystal relaxed again in that", "Grüneisen parameter: PBEsol, quasi-harmonic to first order, at 300 K, on the crystal relaxed again in that", "heat capacity: PBEsol, quasi-harmonic to first order, at constant pressure, with the electrons' part, if any, at 300 K, on the crystal relaxed again in that", "linear thermal expansion: PBEsol, quasi-harmonic to first order, at 300 K, on the crystal relaxed again in that; a mean over directions", "mean linear thermal expansion: PBEsol, quasi-harmonic to first order, on the crystal relaxed again in that; a mean over directions"], "in_general": "Phonons at a few wavevectors are calculated with the crystal pulled and pushed, after relaxing it in the chosen functional. Grüneisen's relation gives the expansion, at the volume of 0 K. Further anharmonicity and magnetic disorder are left out. For 50 simple crystals at 300 K, PBEsol and r²SCAN were typically 5–10% off measurement, and one time in ten a quarter off (Adachi, 2009; Corruccini and Gniewek, 1961; others). The DFT code gives the forces and stresses. Our own scripts take the compliance and the phonons by finite differences, and sum over the modes. Learned potentials, on structures that they relaxed, usually guide the choice of wavevectors and swelling.", "caveats": ["Learned potentials only chose its wavevectors and screened its stability.", "Here the full approximation takes each frequency as a straight line in the strain. In our test on seven cubic crystals, a fifth to a third of its rise over the first-order value came from that simplification.", "This first-order formula was chosen here over the full quasi-harmonic one because it matched measured expansions better, and this crystal may have been among those compared."]}, "caution": "Some of these results are doubtful; see the notes after them.", "values": {"mean_linear_thermal_expansion_at_300_K_by_PBEsol_in_10⁻⁶/K": 8.5, "mean_linear_thermal_expansion_from_300_to_1000_K_by_PBEsol_in_10⁻⁶/K": 10.0, "mean_Grüneisen_parameter_at_300_K_by_PBEsol": 0.86, "thermal_pressure_coefficient_at_300_K_by_PBEsol_in_MPa/K": 2.66, "Reuss_bulk_modulus_at_300_K_by_PBEsol_in_GPa": "101.8 (and 108.3 at 0 K without vibrations)", "heat_capacity_at_constant_pressure_at_300_K_by_PBEsol_in_J/(K·mol_of_atoms)": 22.0, "volume_at_300_K_with_vibrations_by_PBEsol_in_Å³_per_atom": "11.74 (and 11.60 without them)", "mean_linear_thermal_expansion_at_300_K_in_the_full_quasi-harmonic_approximation_by_PBEsol_in_10⁻⁶/K": 9.0, "share_of_the_positive_part_of_the_expansion_at_300_K_that_modes_with_a_negative_Grüneisen_parameter_cancel_by_PBEsol_in_%": 23}, "structure": {"cell": {"a": 4.704, "c": 3.126}, "sites": [["Zn", "2a", 0, 0, 0], ["F", "4f", 0.3032, 0.3032, 0]], "relaxed_in": "r²SCAN", "starting_structure": "a measured one from the Crystallography Open Database"}, "notes_on_the_results": {"notes": ["Thermal expansion, quasi-harmonic to first order, in the DFT code with PBEsol, after relaxing the crystal again in that method, to 11.60 Å³ per atom. The phonons are frozen waves at 3 special wavevectors, in supercells of up to 24 atoms, with the crystal pulled and pushed by up to 0.8%. As a check, a set that samples the zone more coarsely (one special wavevector, in a supercell of 24 atoms) gives a mean coefficient of 8.8 × 10⁻⁶/K and a mean Grüneisen parameter of 0.88. Both sets were chosen by the learned potentials PET-OMAD and PET-MAD, which give 9.7 and 8.2 × 10⁻⁶/K for the mean coefficient, on structures that the potentials relaxed and DFT didn't.", "At 300 K the mean linear coefficient is 8.5 × 10⁻⁶/K. The mean coefficient is 1.8 at 100 K, 6.5 at 200 K, 9.4 at 400 K, 9.9 at 500 K, 10.3 at 700 K, 10.5 at 1000 K and 10.6 at 1300 K, and averages 10.0 from 300 to 1000 K. The modes and the stiffness are kept as at 0 K, so a real crystal's coefficient usually rises further when hot.", "At 300 K the coefficient is the mean Grüneisen parameter, 0.86, times the heat capacity, 3.10 J/(K cm³), over three times the bulk modulus, 103.8 GPa by Reuss's bound, all at the volume that zero-point motion gives at 0 K. The first two multiply to the thermal pressure coefficient, by which the pressure rises at fixed volume: 2.66 MPa/K. The full quasi-harmonic approximation, which lets the crystal soften as it swells, gives 9.0 × 10⁻⁶/K, and in insulators tends to overshoot. Here the full approximation takes each frequency as a straight line in the strain. In our test on seven cubic crystals, a fifth to a third of its rise over the first-order value came from that simplification.", "The lowest third of the modes, at 120 cm⁻¹ on average and with 50% of their kinetic energy on Zn, have a Grüneisen parameter of −0.32, and add −1.2 × 10⁻⁶/K to the mean coefficient. For the middle third (230 cm⁻¹, 61% on F) those are 1.25 and 4.3, and for the highest (387 cm⁻¹, 89% on F) 1.91 and 5.5. In the coarser set of wavevectors the parameters differ from these by up to 0.05, and the frequencies by up to 5%.", "Modes with a negative Grüneisen parameter, which stiffen as the crystal swells, take 2.6 × 10⁻⁶/K from the mean coefficient, which is 23% of what the rest adds. In the coarser set that share is 20%. They lie at 112 cm⁻¹ on average, with 71% of their kinetic energy on F.", "Zero-point motion changes the static crystal's volume by +0.82%, and warming to 300 K by a further +0.37%, which makes 11.74 Å³ per atom. That takes the bulk modulus from the static crystal's 108.3 GPa to 101.8. The heat capacity at 300 K is 21.9 J/(K·mol of atoms) at constant volume, and 22.0 at constant pressure.", "The calculated modes' frequencies follow, in cm⁻¹ at the volume of 0 K, with each one's Grüneisen parameter under an even pressure in brackets. At q = (1/4, 1/4, 0), which stands for 25.0% of the zone: 43 (−1.60), 61 (0.43), 102 (−0.04), 108 (−2.83), 136 (1.73), 160 (−0.81), 164 (1.48), 205 (0.76), 233 (2.04), 237 (2.21), 237 (0.96), 261 (1.66), 306 (1.60), 336 (1.69), 341 (2.02), 367 (2.52), 470 (1.67), 494 (1.84). At q = (1/4, 1/4, 1/4), which stands for 50.0% of the zone: 73 (−0.66), 103 (0.63), 115 (−1.95), 131 (0.93), 155 (−0.97), 178 (0.38), 182 (0.39), 187 (0.48), 211 (1.29), 230 (1.59), 263 (2.49), 298 (1.39), 299 (1.57), 340 (1.61), 351 (3.09), 401 (1.74), 445 (1.62), 478 (1.79). At q = (1/4, 1/4, 1/2), which stands for 25.0% of the zone: 92 (−1.82), 101 (−0.68), 129 (1.43), 151 (0.36), 155 (−0.93), 163 (−0.81), 169 (0.48), 175 (−0.14), 240 (3.06), 248 (0.82), 280 (1.34), 313 (1.33), 332 (3.83), 339 (1.28), 352 (1.17), 407 (1.58), 438 (2.13), 454 (1.66). Here q is in the reciprocal axes of the conventional cell.", "In DFT the crystal is stable at the wavevectors that were calculated, near the volume that zero-point motion gives it, and hasn't been tested elsewhere. It is stable throughout the zone in the learned potentials PET-OMAD, PET-MAD and PET-OMat, on structures that the potentials relaxed and DFT didn't. Left out are defects, melting and other changes of phase, and any anharmonicity beyond the modes' shift with strain."]}, "run_times": {"this_calculation": ["PBEsol single point, 36 runs: from 1 s (6 atoms, 128 k-points) to 70 s (24 atoms, 64 k-points) on 4 vCPUs, summing to 18 min.", "PBEsol relaxation (6 atoms, 128 k-points, 6 steps): 5 s on 4 vCPUs (Intel Xeon).", "The learned potential PET-OMAD, relaxation, and quasi-harmonic phonons in supercells (6-atom unit cell): 46 s on 4 vCPUs (AMD EPYC).", "The learned potential PET-MAD, relaxation, and quasi-harmonic phonons in supercells (6-atom unit cell): 64 s on 4 vCPUs (AMD EPYC).", "The learned potential PET-OMat, relaxation, and quasi-harmonic phonons in supercells (6-atom unit cell): 46 s on 4 vCPUs (AMD EPYC).", "Together these used 83 vCPU-minutes."]}}